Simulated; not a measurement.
{"formula": "YPd2Ga", "space_group": "P6_3/mmc", "property": "plasma frequency and Fermi velocity", "method": {"name": "r²SCAN", "program": "The DFT code and BoltzTraP2 26.3.1", "known_error": "In our tests on 28 metals, its plasma frequencies missed the measured ones by 13% in the median and were mostly too high, most of all in the magnets Fe and FeSn, at 1.7 and 2.6 times the measured."}, "notes": ["BoltzTraP2 interpolated the bands from 288 irreducible k-points. The sums over the Fermi surface are at 300 K, without spin–orbit coupling. The plasma frequency is Drude's, unscreened. All electrons are taken to have one mean free path λ, which isn't calculated. Correlations that make electrons heavier are left out."], "caution": "The crystal's structure or ground state is in some doubt; see the notes after the results.", "values": {"plasma_frequency_eV": 5.21, "rms_fermi_velocity_1e5_m_per_s": 6.0, "resistivity_times_mean_free_path_1e-16_ohm_m2": 11.8, "lowest_plasma_frequency_eV": 4.22, "highest_plasma_frequency_eV": 5.64, "resistivity_times_mean_free_path_along_best_axis_1e-16_ohm_m2": 10.4, "resistivity_times_mean_free_path_along_worst_axis_1e-16_ohm_m2": 16.1}, "structure": {"cell": {"a": 4.363, "c": 9.033}, "sites": [["Y", "2c", "1/3", "2/3", 0.25], ["Pd", "4f", "1/3", "2/3", 0.5792], ["Ga", "2a", 0, 0, 0]], "relaxed_in": "r²SCAN", "starting_structure": "a calculated one from the Alexandria database"}, "ground_state": {"method": "r²SCAN", "program": "dft", "energy_above_hull_meV_per_atom": 5, "magnetic_order": "none"}, "notes_on_the_results": {"notes": ["The plasma frequency is 5.64 eV in the ab plane and 4.22 along c, with a root mean square of 5.21. On their own k-mesh, these sums have 0.54 states per eV and atom at the Fermi level.", "The resistivity times λ is 10.4 × 10⁻¹⁶ Ω m² in the ab plane and 16.1 along c, with a harmonic mean of 11.8.", "The remaining notes are on the crystal's structure and ground state.", "The crystal lies 5 meV per atom above another structure of this formula, one from the Materials Project in space group Pnma."]}, "run_times": {"this_property": ["r²SCAN single point with band energies, 2 runs (8 atoms, 405 k-points): 11 s (bands at 48 k-points) and 24 s (bands at 135 k-points) on 4 vCPUs (AMD EPYC).", "r²SCAN single point with band energies, 3 runs (8 atoms, 405 k-points): from 8 s (bands at 320 k-points) to 11 s (bands at 288 k-points) on 16 vCPUs (AMD EPYC), summing to 29 s.", "BoltzTraP2, band interpolation and Boltzmann transport, 3 runs (8 atoms, 5 bands): from 9 s (48 irreducible k-points) to 9 s (288 irreducible k-points) on 4 vCPUs (AMD EPYC), summing to 27 s.", "Together these used 12 vCPU-minutes."]}}